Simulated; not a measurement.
{"formula": "LaGaGe2O7", "space_group": "P2_1/c", "property": "refractive index and optical absorption", "method": {"name": "r²SCAN by independent particles, moved to HSE06's gap, without excitons, local fields, phonons or spin–orbit coupling", "program": "dft", "known_error": "In our tests on 54 crystals with direct gaps over 1.2 eV, it missed the refractive index measured below the gap by 3% on average, while Abbe numbers were about a quarter too high, and absorption near the edge was often only half the measured."}, "notes": ["r²SCAN misplaces the f levels of La, so the transitions from or to them are unreliable.", "The remaining notes are on the crystal's structure and ground state.", "The gap in r²SCAN is typically 20 to 30% too narrow, by our tests."], "values": {"refractive_index_at_long_wavelengths": 1.83, "electronic_permittivity": 3.37, "refractive_index_at_589_nm": 1.86, "refractive_index_at_589_nm_by_polarisation": {"at 46° from a": 1.84, "at 18° from c": 1.85, "along b": 1.89}, "birefringence_at_long_wavelengths": 0.053, "birefringence_at_589_nm": 0.055, "abbe_number": 47, "onset_of_direct_absorption_at_1_per_μm_eV": 5.29, "onset_above_band_gap_eV": 0.35, "onset_of_direct_absorption_at_10_per_μm_eV": 6.09, "direct_absorption_at_589_nm_per_μm": 0, "efficiency_of_an_ideal_solar_cell_0.5_μm_thick_by_direct_absorption_percent": 0.0}, "structure": {"cell": {"a": 7.344, "b": 6.64, "c": 13.01, "beta": 117.52}, "sites": [["La", "4e", 0.2389, 0.1454, 0.4761], ["Ga", "4e", 0.216, 0.104, 0.7323], ["Ge", "4e", 0.21, 0.6566, 0.453], ["Ge", "4e", 0.2985, 0.5915, 0.7172], ["O", "4e", 0.0063, 0.668, 0.9168], ["O", "4e", 0.1584, 0.6838, 0.1856], ["O", "4e", 0.2017, 0.0498, 0.8682], ["O", "4e", 0.223, 0.1067, 0.2775], ["O", "4e", 0.2482, 0.5066, 0.5745], ["O", "4e", 0.4072, 0.6803, 0.9792], ["O", "4e", 0.4358, 0.1269, 0.6988]], "relaxed_in": "r²SCAN", "starting_structure": "a calculated one from the Materials Project"}, "ground_state": {"method": "r²SCAN", "program": "dft", "energy_above_hull_meV_per_atom": 4, "magnetic_order": "none"}, "notes_on_the_results": {"notes": ["Every transition is moved up by 1.15 eV, which makes the least direct gap 5.13 eV, as in HSE06. The band gap in HSE06 is 4.94 eV, and without phonons nothing is absorbed between the two.", "The transition across r²SCAN's least direct gap, at Γ, is allowed: its Kane energy 2|p|²/m is 1.11 eV, as a mean over polarisations.", "Some polarisation reaches 1 per μm at 5.14 eV, and at 5.45 eV all of them do, a spread of 0.30 eV. The first polarisation lies at 52° from a and the last along b, 90° apart.", "Up to 12 eV, the mean ε₂, smoothed by 0.1 eV, has a peak of 4.0 at 10.2 eV.", "The onsets share the error of HSE06's gap. In our tests on crystals other than halides to which it gave 4 to 6 eV, HSE06 missed 14 measured band gaps by 0.4 eV on average, nearly always too narrow, and 28 edges of absorption by as much, either way."]}, "run_times": {"this_property": ["HSE06 single point with band energies (44 atoms, 12 k-points, bands at 6 k-points): 45 s on 16 vCPUs (AMD EPYC).", "r²SCAN single point with independent-particle optics (44 atoms, 36 k-points, 18-point k-mesh for the optics, 360 bands, k·p interpolation between the k-points): 55 s on 16 vCPUs (AMD EPYC).", "r²SCAN single point with independent-particle optics (44 atoms, 36 k-points, 1 k-point for the optics, 121 empty bands): 45 s on 16 vCPUs (AMD EPYC).", "Together these used 39 vCPU-minutes."]}}